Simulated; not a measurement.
{"material": "amorphous Si₇₂H₂₂N₆ at 1.981 g/cm³", "family": "covalent amorphous films", "design": {"base": "Si", "second": "H", "second_percent": 22, "third": "N", "third_percent": 6, "fourth": null, "fourth_percent": 0, "packing": 87}, "nominal_atomic_percent": {"H": 22.0, "N": 6.0, "Si": 72.0}, "method": "One cell of this glass, which learned potentials quenched from the melt and DFT then relaxed. One cell's values scatter about the glass's. Springs hindered gas molecules from forming while it was hot, and where there is Si they also hinder any O from bonding to C or H. The density is an input. So fast a quench leaves far more dangling bonds than a real film has, and the composition may really crystallise or unmix. VASP then calculated the cells in r²SCAN+rVV10 at one k-point, without spin. A learned potential proposes how the ions follow a strain or a field, and directions in which it slides are pinned. That can leave one cell's modulus a fifth too high. The moduli are Voigt's averages, an upper bound. Neighbours are counted within 0.4 Å of the sum of their covalent radii but not across four-membered rings, and their means are over the atoms other than hydrogen. The mean bond length averages each kind of bond's median, and leaves out bonds to hydrogen. The formation energy is from the elements' crystals and molecules, with no correction. The electrons' responses are plain r²SCAN's. The spectrum is of independent electrons on a finer mesh, with the empty bands raised by HSE06's shift. The index is at 633 nm, from ε∞ in a finite field, with that spectrum's dispersion.", "check_against_measurements": {"summary": "Against measurements on deposited films, at their measured densities, this method's mean error, and its root-mean-square error in a change, were: Young's modulus 15% high and 31% (9 cases, and 4 with no value); index 31% high and 76% (10 cases, and 7 with no value); dielectric constant κ 4% low and 23% (13 cases, and 1 with no value). Over amorphous materials of all sorts, they were 1% high and 2% for 50 bond lengths, and 1% high and 13% for 53 coordination numbers. The index did no better than predicting no change. No formation energy or thermal conductivity was compared.", "properties": {"Young's modulus": {"bar": "missed, with an error in a change of 31%, against a bar of 22% and 143% for predicting no change", "least_change_taken_as_resolved": "37%"}, "dielectric constant κ": {"bar": "missed, with an error in a change of 23%, against a bar of 15% and 40% for predicting no change", "least_change_taken_as_resolved": "27%"}, "mean bond length": {"bar": "missed, with an error in a change of 2.7% among films, against a bar of 2% and 22% for predicting no change", "least_change_taken_as_resolved": "4%"}, "mean coordination number": {"bar": "missed, with an error in a change of 13% (15% among films), against a bar of 10% and 69% for predicting no change", "least_change_taken_as_resolved": "17%"}}, "failed": {"refractive index": "an error in a change of 76%, against a bar of 3.5% and 18% for predicting no change"}}, "atoms_in_the_cell": {"H": 27, "N": 7, "Si": 86}, "density_g_per_cm3": 1.981, "youngs_modulus_gpa": 70.859, "mean_coordination": 3.871, "mean_bond_length_angstrom": 2.281, "formation_energy_ev_per_atom": 0.108, "pressure_gpa": -0.052, "bulk_modulus_gpa": 44.541, "shear_modulus_gpa": 28.691, "failures": [], "structure_from_the_learned_potential": {"cubic_cell_side_angstrom": 12.866, "positions_angstrom": {"H": [[9.053, 0.198, 2.904], [11.041, 9.482, 6.983], [0.201, 5.648, 5.637], [10.636, 6.881, 8.299], [0.96, 10.15, 11.24], [12.0, 4.506, 7.084], [9.25, 3.928, 3.519], [8.649, 8.441, 7.558], [12.313, 8.414, 11.729], [8.134, 7.463, 5.283], [9.561, 3.079, 11.832], [8.718, 3.29, 1.226], [12.185, 4.022, 12.04], [10.695, 5.285, 4.869], [8.29, 12.829, 0.872], [11.155, 5.921, 10.413], [10.544, 8.083, 11.804], [8.035, 7.729, 9.844], [12.016, 5.24, 1.678], [9.651, 8.024, 3.192], [7.468, 2.416, 3.202], [6.184, 4.456, 2.939], [9.942, 1.659, 6.057], [6.695, 8.376, 2.887], [0.447, 6.304, 11.584], [12.863, 7.548, 9.237], [8.058, 10.84, 3.152]], "N": [[6.464, 0.005, 3.392], [4.789, 8.281, 4.997], [8.706, 12.271, 5.278], [5.167, 10.368, 3.046], [11.125, 12.13, 6.821], [4.233, 7.853, 2.354], [0.042, 3.331, 11.872]], "Si": [[5.841, 5.841, 6.777], [0.788, 1.547, 5.164], [4.072, 10.009, 9.753], [6.139, 5.438, 9.057], [7.376, 2.33, 7.596], [5.645, 9.628, 8.047], [11.208, 11.547, 10.238], [2.778, 3.873, 2.558], [4.0, 2.131, 9.327], [5.579, 11.271, 6.345], [5.25, 11.978, 2.458], [3.203, 0.252, 2.462], [10.526, 8.171, 1.99], [2.25, 5.063, 9.665], [1.41, 6.41, 5.215], [1.195, 1.925, 7.453], [12.277, 6.718, 1.699], [1.345, 0.385, 11.656], [5.672, 2.193, 5.894], [11.036, 3.868, 8.031], [3.032, 1.992, 11.433], [11.925, 10.873, 4.088], [9.378, 4.591, 4.842], [8.106, 6.246, 10.025], [8.328, 6.006, 12.338], [0.863, 2.613, 3.085], [7.598, 6.091, 5.059], [4.336, 4.122, 6.223], [6.159, 3.134, 9.474], [4.287, 0.348, 6.203], [6.492, 5.932, 2.969], [1.679, 3.934, 11.702], [8.071, 12.239, 3.64], [4.289, 6.062, 10.386], [10.77, 0.027, 8.365], [2.818, 5.125, 0.594], [4.608, 9.983, 4.641], [2.782, 3.592, 7.955], [0.862, 10.463, 1.066], [4.635, 7.877, 6.709], [12.126, 1.941, 8.81], [4.251, 10.278, 12.072], [12.423, 1.803, 11.146], [9.49, 7.962, 12.831], [2.236, 8.851, 12.694], [5.389, 12.156, 0.134], [2.364, 10.69, 4.865], [1.422, 7.146, 9.06], [3.017, 8.058, 10.496], [6.373, 6.516, 0.563], [0.289, 7.472, 12.495], [0.96, 9.752, 3.254], [7.843, 11.633, 6.694], [4.605, 6.984, 3.811], [8.613, 12.726, 10.638], [4.882, 1.603, 12.827], [1.067, 7.437, 3.142], [6.211, 1.738, 3.616], [8.085, 9.715, 8.08], [9.063, 10.433, 10.147], [2.568, 0.114, 4.645], [10.652, 0.331, 11.842], [9.357, 3.099, 6.622], [6.027, 8.826, 12.735], [5.563, 8.975, 2.111], [12.013, 0.331, 3.988], [1.367, 10.052, 6.861], [11.469, 10.3, 1.872], [8.127, 9.754, 12.22], [2.189, 7.811, 6.97], [8.341, 0.354, 8.374], [4.385, 2.212, 2.185], [11.876, 10.584, 6.421], [2.324, 11.174, 8.704], [2.802, 7.378, 1.531], [10.279, 5.765, 9.219], [4.921, 5.028, 12.402], [0.737, 11.354, 10.382], [7.657, 12.036, 12.646], [3.215, 5.173, 4.461], [10.292, 0.049, 5.506], [8.505, 3.703, 12.679], [12.312, 1.25, 1.837], [2.951, 0.458, 8.075], [1.281, 12.764, 1.092], [6.359, 3.131, 11.855]]}}, "structure_relaxed_by_dft": {"cubic_cell_side_angstrom": 12.866, "positions_angstrom": {"H": [[9.082, 0.174, 2.89], [11.02, 9.479, 6.922], [0.13, 5.733, 5.608], [10.641, 6.793, 8.353], [1.122, 10.1, 11.206], [12.079, 4.433, 7.208], [9.298, 3.88, 3.607], [8.66, 8.373, 7.488], [12.2, 8.846, 11.766], [8.096, 7.458, 5.266], [9.551, 3.048, 11.822], [8.743, 3.202, 1.241], [12.131, 3.921, 12.165], [10.685, 5.34, 4.93], [8.234, 12.63, 0.906], [11.154, 5.841, 10.499], [10.477, 7.924, 11.648], [8.053, 7.661, 9.856], [11.799, 5.652, 1.524], [9.507, 8.435, 2.993], [7.53, 2.39, 3.246], [6.136, 4.412, 2.964], [9.992, 1.691, 6.05], [6.738, 8.339, 2.813], [0.22, 6.607, 11.551], [0.007, 7.554, 9.213], [8.075, 10.823, 3.147]], "N": [[6.479, 0.005, 3.377], [4.818, 8.276, 4.994], [8.728, 12.279, 5.271], [5.203, 10.351, 3.045], [11.138, 12.126, 6.793], [4.23, 7.857, 2.355], [0.003, 3.255, 11.944]], "Si": [[5.825, 5.818, 6.782], [0.761, 1.537, 5.257], [4.09, 9.943, 9.706], [6.15, 5.368, 9.05], [7.417, 2.259, 7.632], [5.68, 9.597, 8.027], [11.292, 11.388, 10.2], [2.819, 3.893, 2.566], [4.024, 2.121, 9.34], [5.621, 11.283, 6.35], [5.234, 11.973, 2.476], [3.231, 0.285, 2.53], [10.447, 8.556, 1.842], [2.195, 5.024, 9.683], [1.374, 6.442, 5.187], [1.197, 1.863, 7.544], [12.208, 7.088, 1.663], [1.402, 0.34, 11.661], [5.704, 2.202, 5.916], [11.076, 3.8, 8.122], [3.033, 1.992, 11.441], [11.914, 10.84, 3.947], [9.395, 4.591, 4.91], [8.1, 6.176, 10.057], [8.293, 5.942, 12.382], [0.954, 2.618, 3.19], [7.579, 6.075, 5.059], [4.306, 4.107, 6.23], [6.196, 3.067, 9.494], [4.325, 0.36, 6.226], [6.455, 5.883, 2.98], [1.627, 3.901, 11.733], [8.08, 12.226, 3.625], [4.284, 5.972, 10.356], [10.812, 12.816, 8.384], [2.774, 5.13, 0.583], [4.656, 9.981, 4.656], [2.773, 3.565, 7.979], [0.803, 10.619, 1.091], [4.629, 7.864, 6.705], [12.121, 1.853, 8.915], [4.227, 10.266, 12.02], [12.41, 1.694, 11.261], [9.467, 7.913, 12.734], [2.28, 8.884, 12.65], [5.33, 12.122, 0.153], [2.431, 10.709, 4.899], [1.429, 7.13, 9.067], [3.074, 7.99, 10.489], [6.324, 6.467, 0.57], [0.181, 7.824, 12.426], [1.066, 9.858, 3.251], [7.886, 11.608, 6.697], [4.598, 6.985, 3.815], [8.619, 12.657, 10.698], [4.874, 1.584, 12.856], [1.079, 7.536, 3.122], [6.249, 1.74, 3.639], [8.106, 9.649, 8.019], [9.07, 10.385, 10.071], [2.571, 0.146, 4.702], [10.719, 0.06, 11.899], [9.396, 3.084, 6.687], [5.972, 8.767, 12.694], [5.576, 8.962, 2.096], [12.09, 0.315, 3.974], [1.355, 10.035, 6.832], [11.329, 10.733, 1.561], [8.061, 9.655, 12.094], [2.19, 7.799, 6.967], [8.413, 0.299, 8.433], [4.427, 2.236, 2.22], [11.859, 10.566, 6.33], [2.356, 11.123, 8.668], [2.798, 7.408, 1.496], [10.287, 5.688, 9.294], [4.892, 4.976, 12.398], [0.813, 11.3, 10.374], [7.589, 11.91, 12.635], [3.194, 5.2, 4.468], [10.335, 0.015, 5.452], [8.505, 3.643, 12.706], [12.359, 1.401, 1.914], [2.993, 0.421, 8.107], [1.33, 0.025, 1.125], [6.355, 3.088, 11.873]]}}, "run_times": ["melt and quenches on learned NEPs in LAMMPS, and an anneal on PET-MAD-S 1.6, 6 runs (115 to 121 atoms): 4,624 to 5,620 s each on 4 vCPUs (AMD EPYC, Intel Xeon).", "r²SCAN+rVV10 relaxation in VASP, 6 runs (115 to 121 atoms): 494 to 1,810 s each on 16 vCPUs (AMD EPYC, Intel Xeon).", "r²SCAN response to a field in VASP, with no result, 2 runs: 69 to 113 s each on 16 vCPUs (Intel Xeon).", "r²SCAN+rVV10 elastic constants in VASP, 6 runs (115 to 121 atoms): 899 to 2,186 s each on 16 vCPUs (AMD EPYC, Intel Xeon).", "HSE06 levels in VASP, 4 runs (115 to 121 atoms): 80 to 1,354 s each on 16 vCPUs (AMD EPYC).", "r²SCAN optical spectrum in VASP, 4 runs (115 to 121 atoms): 634 to 1,007 s each on 16 vCPUs (AMD EPYC).", "r²SCAN response to a field in VASP, 2 runs (115 to 121 atoms): 2,473 to 3,291 s each on 16 vCPUs (AMD EPYC).", "r²SCAN+rVV10 force constants in VASP, 2 runs (115 to 121 atoms): 922 to 1,337 s each on 16 vCPUs (AMD EPYC)."]}